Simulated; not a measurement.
{"formula": "RaPa2S6", "space_group": "P-31m", "property": "spin–orbit splittings at the band edges", "method": {"name": "r²SCAN with spin–orbit coupling", "program": "dft", "known_error": "In our tests on 11 semiconductors with no atom heavier than tellurium, r²SCAN's split-off energies were typically 5% under the measured ones (in Carrier and Wei, arXiv:cond-mat/0403409), while its gaps are usually too narrow, and its spin splittings have had only one test against measurement (Sakano et al., arXiv:1205.3005)."}, "notes": ["The bands, and so the gap, were made self-consistent with spin–orbit coupling, with no atom moved.", "The crystal has an inversion, which with time reversal keeps every level twofold, so no band's spins are split.", "Coordinates of k are in the reciprocal axes of the conventional cell.", "The remaining notes are on the crystal's structure and ground state.", "Nearly all the compounds of Ra from which the hull is built are copies of like elements' compounds, so a missing competing phase is likelier than usual.", "Few compounds of Pa have been made, so a missing competing phase is likelier than usual.", "The gap in r²SCAN+rVV10 is typically 20 to 30% too narrow, by our tests.", "With spin–orbit coupling a gap in r²SCAN+rVV10 is usually too narrow, so it needn't be nearer the real one than the gap without."], "values": {"r²SCAN_gap_without_the_coupling_eV": 2.0, "r²SCAN_gap_with_the_coupling_eV": 1.84, "valence_top_at": "Γ", "conduction_bottom_at": "near k = (0.04, 0.04, 0.5)", "valence_spin_splitting_meV": 0, "valence_spin_splitting_coefficient_α_eV_Å": 0, "conduction_spin_splitting_meV": 0, "conduction_spin_splitting_coefficient_α_eV_Å": 0}, "structure": {"cell": {"a": 7.027, "c": 6.518}, "sites": [["Ra", "1a", 0, 0, 0], ["Pa", "2d", "1/3", "2/3", 0.5], ["S", "6k", 0.3861, 0, 0.2725]], "relaxed_in": "r²SCAN+rVV10", "starting_structure": "a guess, made by putting other elements into another crystal's structure, with its cell estimated from like compounds, by learned potentials and a fit to DFT's volumes"}, "ground_state": {"method": "r²SCAN+rVV10", "program": "dft", "energy_above_hull_meV_per_atom": 0, "magnetic_order": "none"}, "notes_on_the_results": {"notes": ["Without the coupling, neither edge is a threefold level that lies clear of the other bands, so no split-off energy is given."]}, "run_times": {"this_property": ["r²SCAN single point, 2 runs (9 atoms): 15 s (4×4×4 k-mesh) and 23 s (150 k-points) on 4 vCPUs (Intel Xeon).", "r²SCAN single point with band energies, 2 runs (9 atoms, 4×4×4 k-mesh): 14 s (bands at 12 k-points) and 24 s (bands at 48 k-points) on 4 vCPUs (Intel Xeon).", "r²SCAN+SOC single point with band energies (9 atoms, 4×4×4 k-mesh, with a search for the band edges over many further k-points): 82 s on 16 vCPUs (Intel Xeon).", "Together these used 27 vCPU-minutes."]}}